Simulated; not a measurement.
{"formula": "CoSc2TiO6", "space_group": "R3", "property": "phonon spectrum", "method": {"name": "harmonic phonons by finite displacements in r²SCAN+U", "program": "The DFT code for the forces and phonopy 4.13 for the interpolation, with our own scripts for the force constants and sums", "known_error": "In our tests of r²SCAN on magnetic insulators, mostly with a U, the highest optical frequency at Γ, without any longitudinal shift, was typically 1% from the measured one and at worst 35% (17 crystals), and the entropy, which lacks the spins' part, up to 22% too low (4)."}, "notes": ["The force constants are from frozen waves at 4 distinct wavevectors, on a superlattice that is at least 10 Å across.", "The LO–TO splitting is from Born charges and ε∞ found by perturbation theory with PBEsol+U, on the crystal as relaxed in PBEsol+U, with a U of 3.32 eV on Co, so the longitudinal modes and the highest frequency are less sure than the rest.", "The optical frequencies at Γ are without the shift of the longitudinal modes.", "The sums over the modes are given whether or not the crystal survives to each temperature, and leave out anharmonicity, thermal expansion and the spins' part.", "An instability between the calculated wavevectors could be missed, as could a weak one to a uniform strain.", "The Debye temperature is that of a Debye spectrum with the same mean frequency, and can lie far from the usual one, which rests on the sound waves.", "The dispersion's lines are in the reciprocal axes of the conventional cell, and run from Γ up to the wave that doubles the primitive cell. A point with * is interpolated, which is least sure for the lowest branches, and can make a real mode imaginary. At ζ = 0 the longitudinal modes have their shift for that direction.", "Wavevectors q are in the reciprocal axes of the conventional cell.", "The remaining notes are on the crystal's structure and ground state.", "In our tests on oxides, the gap in r²SCAN with a U missed measured ones by 0.5 eV on average, and was about as often too wide as too narrow.", "r²SCAN+U can choose the wrong magnetic order, or give one to a crystal that really has none."], "values": {"has_imaginary_modes": false, "highest_frequency_cm-1": 735, "optical_frequencies_at_gamma_cm-1": [160, 216, 216, 235, 250, 250, 276, 276, 285, 317, 317, 345, 345, 368, 408, 420, 420, 448, 453, 453, 505, 505, 505, 564, 564, 625, 682], "highest_longitudinal_frequency_at_gamma_cm-1": 718, "frequencies_at_zone_boundary_cm-1": {"q = (0, 1/2, 1)": [121, 141, 150, 164, 175, 193, 208, 228, 242, 257, 276, 292, 320, 328, 360, 366, 381, 388, 410, 432, 448, 465, 481, 517, 526, 533, 590, 637, 659, 703], "q = (1/2, 0, 1/2)": [121, 128, 137, 147, 174, 179, 227, 242, 258, 267, 295, 300, 310, 328, 347, 368, 370, 394, 418, 427, 432, 448, 458, 496, 524, 533, 613, 631, 689, 711], "q = (0, 0, 3/2)": [128, 128, 145, 145, 152, 199, 225, 255, 255, 282, 282, 293, 336, 336, 364, 364, 367, 398, 398, 403, 454, 454, 520, 524, 524, 548, 548, 604, 669, 735]}, "dispersion_cm-1": {"(ζ, 0, 0)": {"ζ = 0": [0, 0, 0, 160, 216, 218, 235, 250, 253, 276, 285, 285, 317, 327, 345, 368, 377, 408, 420, 447, 448, 453, 485, 505, 505, 564, 564, 625, 682, 718], "ζ = 3/4*": [101, 126, 155, 164, 182, 196, 217, 225, 255, 269, 282, 299, 323, 336, 350, 362, 376, 389, 418, 436, 443, 450, 492, 503, 526, 537, 586, 615, 677, 717], "ζ = 3/2": [121, 141, 150, 164, 175, 193, 208, 228, 242, 257, 276, 292, 320, 328, 360, 366, 381, 388, 410, 432, 448, 465, 481, 517, 526, 533, 590, 637, 659, 703]}, "(ζ, ζ, 0)": {"ζ = 0": [0, 0, 0, 160, 216, 218, 235, 250, 253, 276, 285, 285, 317, 327, 345, 368, 377, 408, 420, 447, 448, 453, 485, 505, 505, 564, 564, 625, 682, 718], "ζ = 1/3*": [124, 137, 149, 155, 170, 187, 199, 233, 250, 268, 279, 311, 317, 340, 350, 361, 381, 390, 410, 433, 445, 456, 466, 472, 527, 535, 611, 648, 674, 699], "ζ = 1/2": [121, 141, 150, 164, 175, 193, 208, 228, 242, 257, 276, 292, 320, 328, 360, 366, 381, 388, 410, 432, 448, 465, 481, 517, 526, 533, 590, 637, 659, 703]}, "(0, 0, ζ)": {"ζ = 0": [0, 0, 0, 164, 216, 216, 240, 250, 250, 276, 276, 317, 317, 345, 345, 349, 397, 415, 420, 420, 453, 453, 484, 505, 505, 564, 564, 606, 663, 717], "ζ = 3/4*": [74, 76, 130, 169, 178, 196, 226, 242, 262, 279, 286, 322, 322, 331, 339, 371, 378, 402, 412, 414, 447, 462, 504, 513, 515, 551, 564, 604, 666, 727], "ζ = 3/2": [128, 128, 145, 145, 152, 199, 225, 255, 255, 282, 282, 293, 336, 336, 364, 364, 367, 398, 398, 403, 454, 454, 520, 524, 524, 548, 548, 604, 669, 735]}}, "density_of_states": {"bin_width_cm-1": 40, "percent_of_modes": [0, 1, 3, 8, 8, 7, 8, 8, 8, 9, 8, 8, 5, 6, 2, 4, 4, 4, 0]}, "mean_frequency_cm-1": 366, "mean_frequency_by_element_cm-1": {"Co": 196, "Sc": 278, "Ti": 321, "O": 431}, "debye_temperature_of_the_mean_frequency_K": 702, "widest_gap_cm-1": 10, "branch_groups": [{"branches": 28, "range_cm-1": [0, 652], "kinetic_energy_percent": {"O": 58, "Sc": 21, "Co": 11, "Ti": 10}}, {"branches": 1, "range_cm-1": [659, 689], "kinetic_energy_percent": {"O": 87}}, {"branches": 1, "range_cm-1": [699, 735], "kinetic_energy_percent": {"O": 83}}], "zero_point_energy_meV_per_atom": 68.1, "vibrational_free_energy_meV_per_atom": {"50 K": 68, "100 K": 67, "200 K": 60, "298 K": 46, "600 K": -33, "1000 K": -193}, "vibrational_entropy_J_per_K_mol_atoms": {"50 K": 0.5, "100 K": 3.1, "200 K": 10.3, "298 K": 17.1, "600 K": 32.1, "1000 K": 44.2}, "isochoric_heat_capacity_J_per_K_mol_atoms": {"50 K": 1.6, "100 K": 6.4, "200 K": 14.7, "298 K": 19.0, "600 K": 23.2, "1000 K": 24.3}, "isochoric_specific_heat_at_298_K_J_per_g_K": 0.649, "mean_on_site_force_constant_N_per_m": {"Co": 160, "Sc": 247, "Ti": 361, "O": 196}, "rms_displacement_along_one_axis_at_298_K_Å": {"Co": 0.073, "Sc": 0.067, "Ti": 0.063, "O": 0.074}, "rms_displacement_along_one_axis_at_0_K_Å": {"Co": 0.041, "Sc": 0.041, "Ti": 0.038, "O": 0.054}, "rms_displacement_by_axis_at_298_K_Å": {"Co": {"c": 0.082, "perpendicular to c": 0.068}, "Sc": {"c": 0.068, "perpendicular to c": 0.066}, "Ti": {"c": 0.064, "perpendicular to c": 0.063}, "O": {"c": 0.078, "perpendicular to c": 0.072}}}, "structure": {"cell": {"a": 5.218, "c": 14.017}, "sites": [["Co", "3a", 0, 0, 0], ["Sc", "3a", 0, 0, 0.2162], ["Sc", "3a", 0, 0, 0.7144], ["Ti", "3a", 0, 0, 0.5065], ["O", "9b", 0.0029, 0.7104, 0.6072], ["O", "9b", 0.0066, 0.3671, 0.7787]], "relaxed_in": "r²SCAN+U (U = 2.3 eV on Co and 1.4 eV on Ti)", "starting_structure": "a calculated one from the Alexandria database"}, "ground_state": {"method": "r²SCAN+U", "program": "dft", "energy_above_hull_meV_per_atom": 22, "magnetic_order": "antiferromagnetic"}, "notes_on_the_results": {"notes": ["The zone's boundary is listed only where a wave doubles the cell. The softest mode there has 34% of its kinetic energy on Sc, 33% on Co, 18% on O and 16% on Ti. Co moves furthest.", "The forces are those of its calculated antiferromagnetic order at 0 K."]}, "run_times": {"this_property": ["r²SCAN+U single point, 93 runs (spin-polarised): from 7 s (20 atoms, 100 k-points) to 1.7 min (40 atoms, 50 k-points) on 16 vCPUs, summing to 71 min.", "PBEsol+U single point, 4 runs (20 atoms, spin-polarised): from 9 s (32 k-points, light settings) to 11 s (49 k-points) on 4 vCPUs (Intel Xeon), summing to 39 s.", "PBEsol+U single point (20 atoms, 196 k-points, spin-polarised): 14 s on 16 vCPUs (Intel Xeon).", "PBEsol+U search for the lowest filling of the orbitals, 2 runs (20 atoms, 16 k-points, spin-polarised, light settings): 7 to 39 s each on 4 vCPUs (Intel Xeon).", "PBEsol+U relaxation (20 atoms, 49 k-points, spin-polarised, 6 steps): 6 s on 16 vCPUs (AMD EPYC).", "PBEsol+U single point with band energies, 2 runs (20 atoms, 196 k-points, spin-polarised): 14 s (bands at 24 k-points) and 29 s (bands at 48 k-points) on 16 vCPUs (Intel Xeon).", "PBEsol+U DFPT permittivity and Born charges with their ground state (20 atoms, 81 k-points, spin-polarised): 4.1 min on 16 vCPUs (Intel Xeon).", "phonopy, phonon spectrum and thermal properties from given force constants (10 atoms): 5 s on 4 vCPUs (Intel Xeon).", "phonopy, phonon density of states from given force constants (10 atoms): 3 s on 4 vCPUs (Intel Xeon).", "phonopy, phonon dispersion from given force constants (10 atoms): 1 s on 4 vCPUs (Intel Xeon).", "Together these used 20 vCPU-hours."]}}